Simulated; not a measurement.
{"formula": "In5Ga2", "space_group": "P-1", "property": "electric field gradients and quadrupole couplings", "method": {"name": "r²SCAN", "program": "dft", "known_error": "In our tests on 74 crystals, 83 quadrupole couplings of various elements lay typically 10% from the measured ones, and within 25% four times in five, though small ones can be far off."}, "notes": ["The gradients are for atoms at rest. Vzz is the tensor's principal value of largest size. A coupling is the size of eQVzz/h, for the isotope's tabulated quadrupole moment Q (Stone, IAEA, INDC(NDS)-0833, 2021). A site's number counts its element's sites in the structure's order.", "Spin–orbit coupling is left out, which can move the gradients at and beside In. In our tests it moved some heavy elements' by next to nothing, and Bi's in Bi₂Se₃ by over half."], "caution": "Some of these results are doubtful; see the notes after them.", "structure": {"cell": {"a": 4.151, "b": 5.458, "c": 8.71, "alpha": 94.45, "beta": 103.52, "gamma": 111.6}, "sites": [["In", "1a", 0, 0, 0], ["In", "2i", 0.2814, 0.1762, 0.3765], ["In", "2i", 0.3867, 0.6318, 0.1405], ["Ga", "2i", 0.0113, 0.3912, 0.6277]], "relaxed_in": "r²SCAN", "starting_structure": "a calculated one from the Alexandria database"}, "values": {"sites": {"In1": {"Vzz_1e21_V_per_m2": 5.32, "asymmetry": 0.51, "isotope": "115In", "quadrupole_coupling_size_MHz": 99.2, "highest_NQR_line_MHz": 16.2}, "In2": {"Vzz_1e21_V_per_m2": -2.86, "asymmetry": 0.83, "isotope": "115In", "quadrupole_coupling_size_MHz": 53.5, "highest_NQR_line_MHz": 8.39}, "In3": {"Vzz_1e21_V_per_m2": 6.25, "asymmetry": 0.23, "isotope": "115In", "quadrupole_coupling_size_MHz": 117, "highest_NQR_line_MHz": 19.4}, "Ga": {"Vzz_1e21_V_per_m2": 2.72, "asymmetry": 0.83, "Vzz_axis": "at 88° to its shortest bond (to Ga)", "isotope": "69Ga", "quadrupole_coupling_size_MHz": 11.2, "highest_NQR_line_MHz": 6.24}}}, "ground_state": {"method": "r²SCAN", "program": "dft", "energy_above_hull_meV_per_atom": 46, "magnetic_order": "none"}, "notes_on_the_results": {"notes": ["By Löwdin's projections, Ga's p orbital along the axis of Vzz holds 0.67 electrons, and the two across it 0.70 each on average. These counts move charge from anions to cations, so they compare only between sites with like neighbours, and to about 0.03 electron. In our tests an imbalance of under 0.2 electron followed the gradient poorly.", "At In1, In2 and In3, a coarser mesh of k-points may change the gradient by up to a quarter, or by 0.04 × 10²¹ V/m² where it is small.", "Where the asymmetry is near 1, Vzz's sign and axis say little.", "The remaining notes are on the crystal's structure and ground state.", "The crystal's relaxation moved far from the starting structure."]}, "run_times": {"this_property": ["r²SCAN single point with electric field gradients, 2 runs (7 atoms): 21 s (1,152 k-points) and 43 s (2,400 k-points) on 16 vCPUs (AMD EPYC).", "r²SCAN single point (7 atoms, 540 k-points): 19 s on 16 vCPUs (AMD EPYC).", "Together these used 22 vCPU-minutes."]}}